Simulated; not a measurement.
{"film": "amorphous Ga–Zn oxide (Ga:Zn = 1:5)", "defect": "one added H", "method": "Plane-wave PAW DFT in VASP 6.6.1, with the potentials In_d, Ga_d_GW, Zn, O and H, at 450 eV, in a periodic amorphous cell of about 72 metal atoms, made self-consistent at the one k-point (¼, ¼, ¼). Each run begins with a rough one in PBEsol, which in a charged cell gives a BRMIX warning, as it starts from neutral atoms. Every run is a single point at a structure that r²SCAN relaxed in our DFT code, in a cell that a learned potential had quenched. A defect's structure is a minimum from a search about one site. It needn't be the lowest there, nor its charge the stable one. The cell has one defect for about 100 O, and a uniform background cancels any charge. Its O are matched to the perfect film's by the least movement, which also names any vacant site, and a distance from the defect is from the nearest of that site and its H. r²SCAN and LAK are meta-GGAs, and HSE06 is a screened hybrid. A shift is a core electron's binding energy, as XPS sees it, less its element's mean in the perfect cell. An initial-state shift has no hole, and is that of the depth of r²SCAN's 1s level, for the metals too. A shift with the hole comes from the cost in total energy of taking an electron from one atom's O 1s, In 3d, Ga 2p or Zn 2p shell and out of the cell, while the valence electrons relax, without spin, and the atoms and the other core electrons are held. That cost less the 1s level's depth is set against its mean over eight O, or two atoms of that metal, drawn at random from the perfect cell, and the difference is added to the initial-state shift. A defect's cell is aligned with the perfect one on the levels of the half of the atoms that lie furthest from the defect. The atoms described are any hydroxyl's O, the nearest metal to any H on metal and, where electrons are trapped, the nearby metal or pair of metals whose spheres gain most s electrons in r²SCAN. Beside an H, those must also match the metals that hold the electrons in our DFT code. If that leaves no O or no metal, the most changed one is added, which is that within 4 Å whose 1s level the defect moves most, up or down. In, Ga and Zn count as bonded to O within 2.65, 2.35 and 2.5 Å, and to H within 2.45, 2.2 and 2.25, and H to O within 1.3.", "film's_making": "The film is modelled by 7 cubic, periodic and stoichiometric cells of 150 atoms, with no surface and no hydrogen of their own. A learned potential cooled each from a melt, at 30 K/ps from 1,900 to 700 K, at no pressure. Most compositions were cooled more slowly, but those like this one then tend to crystallise. 1 more of this film's cells was dropped for beginning to crystallise. r²SCAN relaxed the cells to zero pressure, though a cube keeps a shear stress of about 1 GPa, and aged them: it put a vacancy (neutral, and +2) or a proton at each O, or a hydride beside each metal atom, relaxed, undid that and relaxed again, and kept any form that was over 0.04 eV lower with no O–O or metal–metal bond. A wider search can still find lower ones. A sputtered or ALD film isn't made so, and its structure may differ.", "known_errors": "An initial-state shift can have the wrong sign beside a defect: in our first 450 or so defects, r²SCAN's hole added 0.4 to 1.0 eV at a hydroxyl, and took 0.3 to 1.0 eV from a metal with trapped electrons, 0.2 ± 0.1 from a hydride's metal and 0.1 ± 0.2 from an O beside a vacancy. Beside a charged defect that was alone, with no free carriers, the shifts would be roughly 0.2 eV higher for each positive charge and lower for each negative one, which can be 100% of them, and that isn't added. The few drawn atoms leave the zero of the shifts with a hole unsure by about 0.04 eV, or 8% of a shift of 0.5 eV. In five defects' cells, a cutoff of 600 eV or four k-points moved r²SCAN's shifts by at most 0.01 eV, or 2% of their mean size. Between gases, such shifts were within about 5% of those of PySCF with all electrons, though each metal had only two or three gases. No larger cell was tried, and no second code has repeated a film.", "lab_check": "Against hydroxyls' measured O 1s shifts in eight crystalline hydroxides and oxyhydroxides, r²SCAN's were 14% (0.16 eV) off on average, mostly too small, which passes our bar of 25%. LAK's and HSE06's were 12% off. In amorphous InGaZnO₄, ZnGa₂O₄ and ZnAl₂O₄, seven separations of O 1s from a metal's line, less the same in that metal's own oxide, were 92% (0.23 eV) off in r²SCAN, which misses that bar, though the sources themselves scatter by 0.1 to 0.3 eV. The shifts of metal–metal bonds in GaSe and InSe had the right sign and were 33% too small, but are too few for a test. No shift at a vacancy or a hydride was checked.", "series": "XPS shifts: added H atoms in amorphous Ga–Zn oxide (Ga:Zn = 1:5)", "cell": {"name": "cell 1, site 107", "atoms_with_no_defect": "Ga12 Zn60 O78", "side_Å": 12.43, "film's_density_g/cm³": 5.27}, "charge": "−1", "hydrogen_is": "a hydroxyl", "atoms_within_4_Å_of_the_defect_or_described_below,_by_their_numbers_in_this_cell,_xyz_in_Å": "H 150: 0.00 0.00 0.00; O 149: -0.37 0.82 0.41; O 111: 0.94 -1.40 -0.55; Zn 18: 1.52 0.00 -1.83; Zn 27: -0.53 0.45 2.28; Zn 28: -0.65 -2.47 -0.37; Zn 40: 1.09 2.39 0.32; Zn 26: -1.57 2.16 -0.54; O 120: -2.35 -1.46 -0.76; O 100: 0.00 -0.37 -3.00; Zn 62: -1.82 -0.61 -2.46; O 108: 2.76 1.64 0.80; O 103: -2.71 1.05 -1.72; O 107: -0.04 3.18 -1.17; O 77: -1.39 -1.22 2.85; O 117: 1.10 0.38 3.46; Zn 12: 2.32 -2.61 -1.28; Zn 46: 3.69 0.50 -0.43; O 109: -0.40 -3.54 1.24; Zn 64: -3.79 0.03 -0.43; O 142: 0.29 3.35 1.81; Zn 50: 2.47 2.16 -2.32", "about_this_form": ["Its H is bonded as at charge +1, and metals nearby trap the two further electrons. Except in Ga-rich films with no In, such forms nearly always lie over their site's form at +1 in HSE06, even with the Fermi level at the conduction edge.", "The film doesn't go back once this defect is undone, so its changes include a lasting rearrangement."], "atoms": [{"line": "O 1s of atom 149", "is": "a hydroxyl's O", "neighbours_(and_how_many_O_each_metal_has)": "Zn at 1.92 Å (4 O), Zn at 2.03 Å (4 O), Zn at 2.14 Å (4 O); H at 0.993 Å", "from_the_defect_Å": 0.99, "in_the_perfect_film": "Zn at 1.88 Å (4 O), Zn at 1.97 Å (4 O), Zn at 2.01 Å (4 O), Zn at 2.06 Å (4 O)", "moved_from_there_Å": 0.12, "initial-state_shift_in_r²SCAN_eV": 0.81, "of_which_the_change_from_the_perfect_film_eV": 1.0, "shift_with_the_hole_eV": {"r²SCAN": 1.31, "LAK": 1.41, "HSE06": 1.31}}, {"line": "Zn 2p of atom 50", "is": "a metal with a share of the trapped electrons", "neighbours": "O at 1.96 and 2.05 Å; nearest metal Zn at 2.41 Å", "from_the_defect_Å": 4.02, "in_the_perfect_film": "O at 1.96, 1.97, 2.01 and 2.17 Å; nearest metal Zn at 2.79 Å", "moved_from_there_Å": 0.47, "s_electrons_gained_in_r²SCAN": 0.17, "initial-state_shift_in_r²SCAN_eV": 0.84, "of_which_the_change_from_the_perfect_film_eV": 0.68, "shift_with_the_hole_eV": {"r²SCAN": 0.2, "LAK": 0.18, "HSE06": 0.09}}, {"line": "Zn 2p of atom 18", "is": "a metal with a share of the trapped electrons", "neighbours": "O at 1.95, 1.98 and 2.37 Å; nearest metal Zn at 2.41 Å", "from_the_defect_Å": 2.38, "in_the_perfect_film": "O at 1.90, 1.96, 2.01 and 2.02 Å; nearest metal Zn at 2.83 Å", "moved_from_there_Å": 1.11, "s_electrons_gained_in_r²SCAN": 0.1, "initial-state_shift_in_r²SCAN_eV": 0.58, "of_which_the_change_from_the_perfect_film_eV": 1.07, "shift_with_the_hole_eV": {"r²SCAN": -0.09, "LAK": -0.13, "HSE06": -0.21}}], "other_atoms_within_4_Å": {"columns": "the atom (and its neighbours), its distance from the defect in Å, its initial-state shift in r²SCAN, and the change in that from the perfect film, in eV", "rows": ["O 111 (Zn3) 1.78 -0.77 -0.05", "Zn 27 (4 O) 2.39 0.17 0.16", "Zn 28 (4 O) 2.58 -0.34 -0.05", "Zn 40 (4 O) 2.64 -0.02 -0.29", "Zn 26 (4 O) 2.72 0.40 0.28", "O 120 (GaZn3) 2.87 0.05 -0.19", "O 100 (Zn4) 3.02 -0.28 -0.15", "Zn 62 (4 O) 3.12 0.14 -0.01", "O 108 (Zn3, was Zn4) 3.31 -0.69 -1.09", "O 103 (Zn4) 3.38 0.62 0.06", "O 107 (Zn4) 3.39 0.12 0.25", "O 77 (GaZn2) 3.40 -0.14 -0.01", "O 117 (Zn4) 3.65 0.59 -0.04", "Zn 12 (4 O) 3.72 -0.27 0.02", "Zn 46 (4 O) 3.74 0.08 0.20", "O 109 (GaZn2) 3.77 -0.36 0.05", "Zn 64 (4 O) 3.81 0.33 -0.27", "O 142 (Zn3) 3.82 -0.59 -0.37"]}, "initial-state_shifts_in_r²SCAN_of_the_cell's_77_O_other_than_a_hydroxyl's": {"mean_change_from_the_perfect_film_of_the_10_within_4_Å_eV": -0.16, "greatest_eV": {"here": 1.17, "at_the_same_sites_in_the_perfect_film": 1.13}, "number_over_+0.8_eV": {"here": 1, "at_the_same_sites_in_the_perfect_film": 1}}, "rough_addition_to_the_shifts_beside_the_defect_if_it_were_alone,_with_no_background_or_free_carriers,_as_a_point_charge_in_the_film's_calculated_static_permittivity_eV": -0.25, "mean_seconds_for_one_hole_on_16_vCPUs,_with_the_last_two_starting_from_r²SCAN's_orbitals": {"the start in PBEsol": 213, "r²SCAN": 280, "LAK": 336, "HSE06": 2338}, "run_times": ["r²SCAN ground state, with core levels and field gradients, in VASP, 2 runs (150 to 151 atoms): 291 to 527 s each on 16 vCPUs (AMD EPYC, Intel Xeon).", "single points with a core hole in r²SCAN, then LAK, then HSE06, in VASP, 3 runs (151 atoms): 2,782 to 3,631 s each on 16 vCPUs (AMD EPYC, Intel Xeon).", "LAK ground state, with core levels and field gradients, in VASP (151 atoms): 603 s on 16 vCPUs (AMD EPYC).", "HSE06 ground state, with core levels and field gradients, in VASP (151 atoms): 2,266 s on 16 vCPUs (Intel Xeon)."]}